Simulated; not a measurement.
{"material": "Rh(111) on CaCO₃(10−14) (calcite structure)", "family": "metal films on oxides and halides", "design": {"metal": "Rh(111)", "substrate": "CaCO3(10-14)"}, "interface": "Rh(111) on CaCO₃(10−14) (calcite structure)", "metal_structure": "fcc", "model": "A clean film on a clean face, at 0 K. It is strained to a common cell with at least six of its atoms to a layer, and never to a smaller one or a multiple of that, even where the two lattices match, so it usually meets the face at many different sites. The work of adhesion is the work to part them, or twice the metal's surface energy if that is less. The contact angle follows from it by the Young–Dupré equation.", "method": "r²SCAN+rVV10 with PAW at 450 eV, in the DFT code. The learned potential PET-MAD searched for the face's reconstruction and the film's placing, and DFT relaxed the lowest that it found, with the ceramic's lower half held and the film's outer layers rigid. There is no dipole correction. Each material's crystal and surface energy, and an insulator's band edges, were calculated once beforehand, and aren't among this design's timed runs.", "check_against_measurements": {"summary": "The work of adhesion was compared with published wetting, mostly read at second hand (Harding 1970, Ogino 1973, Li 1992, Gladkikh 2015, and others). Nearly all is of liquid drops, whose works were divided by 0.78, the median ratio of the liquids' measured tensions to the calculated surface energies. On 46 pairs, changes were 0.73 J/m² off, against 0.84 for predicting none, but changes of substrate alone were no better than predicting none, and Fe, Co and Ni on silica came out about 1 J/m² too low. So the least change is supported only for a change of metal. A single contact angle, fitted to all pairs, does better, at 0.60. Pairs that reacted in the laboratory were left out, though some are allowed here, such as Ti on MgO. The angle was not scored, and the height and the barrier are unchecked. Three pairs that were found later, on Y₂O₃ and BaTiO₃, were missed by 0.4 to 0.6 J/m², and leave those figures nearly as they are. Only 16 of the listed crystals were compared, so the rest are unchecked, as are films of Sb, Bi and compounds.", "properties": {"work of adhesion": {"bar": "missed, with an error in a change of 0.73 J/m² where at most 0.45 was allowed, and 73% of signs right where 80% were needed", "least_change_taken_as_resolved": "0.8 J/m²"}}, "failed": {"a work of adhesion's change between two substrates": "an error in a change of 0.68 J/m², against a bar of 0.45 and 0.60 for predicting no change"}}, "work_of_adhesion_J_per_m2": 0.81, "work_to_part_J_per_m2": 0.81, "work_to_part_before_sides_relax_J_per_m2": 0.94, "work_to_part_by_PET_MAD_J_per_m2": 0.46, "given_back_as_sides_relax_J_per_m2": {"film": 0.05, "ceramic": 0.08}, "contact_angle_degrees": 134, "metal_surface_energy_J_per_m2": 2.67, "ceramic_surface_energy_mean_of_both_faces_J_per_m2": 0.64, "first_layer_above_highest_ceramic_atom_angstrom": 2.2, "first_layer_to_nearest_ceramic_atom": {"Rh–O": {"least_angstrom": 2.22, "mean_angstrom": 2.91, "film_atoms": 13, "film_atoms_near_the_least": 4, "near_means_within_angstrom": 0.35}, "Rh–Ca": {"least_angstrom": 3.01, "mean_angstrom": 3.49, "film_atoms": 13, "film_atoms_near_the_least": 5, "near_means_within_angstrom": 0.35}, "Rh–C": {"least_angstrom": 3.02, "mean_angstrom": 3.51, "film_atoms": 13, "film_atoms_near_the_least": 5, "near_means_within_angstrom": 0.35}}, "in_the_top_angstrom_of_a_cell_of_the_bare_face": "4 O, 2 C and 2 Ca", "area_angstrom2": 80.3, "film_principal_strains": [0.0341, -0.039], "angle_as_laid_between_film_shortest_in_plane_bond_and_face_shortest_repeat_degrees": 12.9, "k_mesh": [3, 3, 1], "electron_barrier_with_HSE06_edges_eV": 3.92, "ceramic_HSE06_gap_on_its_mesh_eV": 7.19, "barrier_range_over_the_middle_atoms_eV": 0.3, "barrier_definition": "The bulk's HSE06 conduction edge, lined up on the electrostatic potential at the slab's middle atoms, less the slab's r²SCAN+rVV10 Fermi level. The range is the span of those atoms' line-ups. That span is between single sites of a thin, relaxed slab, and isn't the mean's error. In 173 test designs the innermost atoms alone moved the mean by at most about 0.25 eV.", "bulk_HSE06_and_r2SCAN_edges_seconds_on_16_CPUs": 52, "crystals": ["CaCO₃ is indexed in R-3c, with a = 4.994 Å, c = 16.799 Å, as DFT relaxed it. It started from the Crystallography Open Database's entry 9000965, which PET-MAD relaxed first."], "structure_relaxed_by_PET_MAD": {"cell_angstrom": [[-9.463, 0.0, 0.0], [-4.192, -8.483, 0.0], [0.0, 0.0, 27.271]], "elements": ["O", "O", "O", "O", "Ca", "Ca", "C", "C", "C", "C", "O", "O", "Ca", "Ca", "O", "O", "O", "O", "O", "O", "O", "O", "O", "O", "Ca", "Ca", "C", "C", "C", "C", "O", "O", "Ca", "Ca", "O", "O", "O", "O", "O", "O", "O", "O", "O", "O", "Ca", "Ca", "C", "C", "C", "C", "O", "O", "Ca", "Ca", "O", "O", "O", "O", "O", "O", "Rh", "Rh", "Rh", "Rh", "Rh", "Rh", "Rh", "Rh", "Rh", "Rh", "Rh", "Rh", "Rh", "Rh", "Rh", "Rh", "Rh", "Rh", "Rh", "Rh", "Rh", "Rh", "Rh", "Rh", "Rh", "Rh", "Rh", "Rh", "Rh", "Rh", "Rh", "Rh", "Rh", "Rh", "Rh", "Rh", "Rh", "Rh", "Rh", "Rh", "Rh", "Rh", "Rh", "Rh", "Rh", "Rh", "Rh", "Rh", "Rh", "Rh", "Rh", "Rh"], "positions_angstrom": [[-9.842, -8.112, 5.501], [-3.015, -3.87, 5.501], [-5.586, -7.35, 5.5], [-8.222, -3.108, 5.5], [-5.049, -3.153, 6.257], [-11.877, -7.395, 6.257], [-7.999, -2.065, 6.18], [-5.363, -6.307, 6.18], [-8.808, -8.376, 6.18], [-11.444, -4.134, 6.18], [-8.759, -1.017, 6.097], [-6.123, -5.259, 6.097], [-1.65, -1.008, 6.256], [-8.478, -5.25, 6.256], [-4.014, -1.039, 6.095], [-10.842, -5.281, 6.095], [-6.969, -2.014, 6.98], [-4.334, -6.256, 6.98], [-8.304, -7.477, 6.979], [-10.939, -3.235, 6.979], [-1.645, -0.264, 8.45], [-8.472, -4.506, 8.45], [-11.208, -7.721, 8.451], [-4.381, -3.479, 8.451], [-7.845, -7.813, 9.227], [-10.48, -3.572, 9.227], [-4.042, -2.511, 9.227], [-10.869, -6.753, 9.227], [-0.628, -0.39, 9.227], [-7.456, -4.632, 9.227], [-4.721, -1.419, 9.227], [-11.548, -5.661, 9.227], [-7.066, -1.451, 9.227], [-4.431, -5.692, 9.227], [-6.777, -5.724, 9.227], [-9.412, -1.483, 9.227], [-9.884, -6.903, 10.047], [-3.038, -2.634, 10.022], [-7.133, -3.681, 10.032], [-4.495, -7.921, 10.035], [-7.257, -1.131, 11.518], [-4.498, -4.956, 11.545], [-7.386, -8.131, 11.528], [-10.006, -4.003, 11.409], [-6.518, -3.985, 12.302], [-13.247, -8.312, 12.306], [-6.902, -7.214, 12.287], [-9.641, -3.087, 12.222], [-6.238, -0.981, 12.281], [-3.444, -5.081, 12.266], [-7.503, -6.085, 12.376], [-10.174, -1.927, 12.204], [-3.051, -1.866, 12.268], [-9.885, -6.161, 12.33], [-5.366, -1.91, 12.363], [-12.257, -6.189, 12.287], [-5.813, -7.445, 12.936], [-8.703, -3.386, 13.066], [-10.331, -8.371, 12.96], [-3.02, -4.072, 12.951], [-20.473, -11.147, 15.317], [-17.98, -10.507, 15.288], [-15.473, -9.831, 15.262], [-22.423, -9.211, 15.308], [-19.922, -8.516, 15.16], [-21.046, -13.784, 15.282], [-18.557, -13.093, 15.288], [-16.043, -12.45, 15.129], [-22.955, -11.818, 15.177], [-17.419, -7.908, 15.304], [-19.122, -15.698, 15.147], [-26.052, -15.089, 15.252], [-23.56, -14.413, 15.332], [-21.959, -10.686, 17.452], [-19.455, -10.01, 17.428], [-16.93, -9.398, 17.43], [-14.434, -8.719, 17.426], [-21.38, -8.072, 17.401], [-22.521, -13.281, 17.434], [-20.006, -12.65, 17.43], [-17.493, -11.997, 17.43], [-24.446, -11.376, 17.32], [-23.078, -15.906, 17.436], [-20.569, -15.263, 17.435], [-18.071, -14.623, 17.387], [-25.039, -13.937, 17.434], [-23.423, -10.205, 19.584], [-20.917, -9.552, 19.584], [-18.411, -8.9, 19.584], [-15.905, -8.247, 19.584], [-13.398, -7.595, 19.584], [-23.985, -12.815, 19.584], [-21.479, -12.163, 19.584], [-18.973, -11.51, 19.584], [-16.467, -10.858, 19.584], [-24.547, -15.426, 19.584], [-22.041, -14.773, 19.584], [-19.535, -14.12, 19.584], [-17.029, -13.468, 19.584], [-20.456, -11.075, 21.771], [-17.95, -10.423, 21.771], [-15.444, -9.77, 21.771], [-22.4, -9.118, 21.771], [-19.894, -8.465, 21.771], [-21.018, -13.686, 21.771], [-18.512, -13.033, 21.771], [-16.006, -12.38, 21.771], [-22.962, -11.728, 21.771], [-17.388, -7.812, 21.771], [-19.074, -15.643, 21.771], [-26.031, -14.991, 21.771], [-23.524, -14.338, 21.771]]}, "structure_relaxed_by_DFT": {"cell_angstrom": [[-9.463, 0.0, 0.0], [-4.192, -8.483, 0.0], [0.0, 0.0, 27.271]], "elements": ["O", "O", "O", "O", "Ca", "Ca", "C", "C", "C", "C", "O", "O", "Ca", "Ca", "O", "O", "O", "O", "O", "O", "O", "O", "O", "O", "Ca", "Ca", "C", "C", "C", "C", "O", "O", "Ca", "Ca", "O", "O", "O", "O", "O", "O", "O", "O", "O", "O", "Ca", "Ca", "C", "C", "C", "C", "O", "O", "Ca", "Ca", "O", "O", "O", "O", "O", "O", "Rh", "Rh", "Rh", "Rh", "Rh", "Rh", "Rh", "Rh", "Rh", "Rh", "Rh", "Rh", "Rh", "Rh", "Rh", "Rh", "Rh", "Rh", "Rh", "Rh", "Rh", "Rh", "Rh", "Rh", "Rh", "Rh", "Rh", "Rh", "Rh", "Rh", "Rh", "Rh", "Rh", "Rh", "Rh", "Rh", "Rh", "Rh", "Rh", "Rh", "Rh", "Rh", "Rh", "Rh", "Rh", "Rh", "Rh", "Rh", "Rh", "Rh", "Rh", "Rh"], "positions_angstrom": [[-9.842, -8.112, 5.501], [-3.015, -3.87, 5.501], [-5.586, -7.35, 5.5], [-8.222, -3.108, 5.5], [-5.049, -3.153, 6.257], [-11.877, -7.395, 6.257], [-7.999, -2.065, 6.18], [-5.363, -6.307, 6.18], [-8.808, -8.376, 6.18], [-11.444, -4.134, 6.18], [-8.759, -1.017, 6.097], [-6.123, -5.259, 6.097], [-1.65, -1.008, 6.256], [-8.478, -5.25, 6.256], [-4.014, -1.039, 6.095], [-10.842, -5.281, 6.095], [-6.969, -2.014, 6.98], [-4.334, -6.256, 6.98], [-8.304, -7.477, 6.979], [-10.939, -3.235, 6.979], [-1.645, -0.264, 8.45], [-8.472, -4.506, 8.45], [-11.208, -7.721, 8.451], [-4.381, -3.479, 8.451], [-7.845, -7.813, 9.227], [-10.48, -3.572, 9.227], [-4.042, -2.511, 9.227], [-10.869, -6.753, 9.227], [-0.628, -0.39, 9.227], [-7.456, -4.632, 9.227], [-4.721, -1.419, 9.227], [-11.548, -5.661, 9.227], [-7.066, -1.451, 9.227], [-4.431, -5.692, 9.227], [-6.777, -5.724, 9.227], [-9.412, -1.483, 9.227], [-9.874, -6.902, 10.035], [-3.028, -2.629, 10.009], [-7.124, -3.673, 10.018], [-4.487, -7.915, 10.024], [-7.233, -1.137, 11.487], [-4.458, -4.92, 11.506], [-7.336, -8.123, 11.5], [-9.982, -4.021, 11.389], [-6.49, -3.952, 12.272], [-13.212, -8.316, 12.286], [-6.852, -7.191, 12.247], [-9.618, -3.087, 12.186], [-6.216, -0.966, 12.255], [-3.41, -5.063, 12.24], [-7.457, -6.061, 12.316], [-10.15, -1.925, 12.127], [-3.016, -1.856, 12.249], [-9.847, -6.164, 12.31], [-5.325, -1.88, 12.334], [-12.233, -6.178, 12.255], [-5.77, -7.421, 12.909], [-8.694, -3.373, 13.047], [-10.346, -8.36, 12.94], [-2.997, -4.064, 12.95], [-20.472, -11.16, 15.302], [-17.986, -10.501, 15.267], [-15.471, -9.846, 15.268], [-22.433, -9.201, 15.294], [-19.914, -8.528, 15.166], [-21.057, -13.786, 15.264], [-18.575, -13.1, 15.278], [-16.064, -12.473, 15.141], [-22.958, -11.803, 15.18], [-17.414, -7.92, 15.296], [-19.132, -15.702, 15.126], [-26.048, -15.09, 15.261], [-23.558, -14.414, 15.308], [-21.961, -10.684, 17.432], [-19.464, -10.012, 17.419], [-16.942, -9.387, 17.426], [-14.443, -8.708, 17.409], [-21.39, -8.072, 17.403], [-22.528, -13.282, 17.421], [-20.012, -12.643, 17.428], [-17.501, -11.988, 17.415], [-24.454, -11.353, 17.355], [-23.078, -15.903, 17.423], [-20.573, -15.256, 17.422], [-18.072, -14.604, 17.392], [-25.038, -13.931, 17.412], [-23.428, -10.201, 19.562], [-20.922, -9.549, 19.562], [-18.416, -8.896, 19.562], [-15.91, -8.244, 19.562], [-13.404, -7.591, 19.562], [-23.99, -12.812, 19.562], [-21.484, -12.159, 19.562], [-18.978, -11.507, 19.562], [-16.472, -10.854, 19.562], [-24.552, -15.422, 19.562], [-22.046, -14.77, 19.562], [-19.54, -14.117, 19.562], [-17.034, -13.464, 19.562], [-20.462, -11.072, 21.749], [-17.955, -10.419, 21.749], [-15.449, -9.766, 21.749], [-22.406, -9.114, 21.749], [-19.9, -8.461, 21.749], [-21.024, -13.682, 21.749], [-18.517, -13.029, 21.749], [-16.011, -12.377, 21.749], [-22.968, -11.724, 21.749], [-17.393, -7.809, 21.749], [-19.079, -15.64, 21.749], [-26.036, -14.987, 21.749], [-23.53, -14.334, 21.749]]}, "run_times": ["search of a film's placings with PET-MAD (112 atoms): 149 s on 16 vCPUs (AMD EPYC).", "r²SCAN+rVV10 relaxation of a slab, 5 runs (52 to 112 atoms): 27 to 151 s each on 16 vCPUs (AMD EPYC).", "r²SCAN+rVV10 levels of a slab (112 atoms): 180 s on 16 vCPUs (Intel Xeon)."]}